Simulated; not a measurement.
{"formula": "ZrNbO4", "space_group": "I4_1md", "property": "lattice thermal conductivity", "of": {"temperature_K": 300}, "method": {"name": "harmonic phonons by finite displacements in r²SCAN", "program": "Our DFT code for the forces and phonopy 4.13 for the interpolation, with our own scripts for the force constants and sums", "known_error": "In our tests of r²SCAN, 11 of 136 crystals with a measured structure had an imaginary mode, and in 7 crystals whose lowest mode was at 20i to 73i cm⁻¹, VASP's lay within 9 cm⁻¹ of it."}, "notes": ["The electrons are smeared by 0.15 eV, which weakens any anomaly that comes from the Fermi surface.", "The k-points can move a metal's low modes far: in our tests a denser mesh raised one by half in one metal, and made a large imaginary one real in another.", "The spectrum is that of this magnetic state, and weak moments that the real metal lacks could hide an instability.", "Wavevectors q are in the reciprocal axes of the conventional cell.", "The remaining notes are on the crystal's structure and ground state.", "Without a U, r²SCAN can turn an insulating oxide or halide with moments into a metal.", "r²SCAN can give a metal moments that are too large, or that the real one lacks, and can choose the wrong order."], "caution": "Some of these results are doubtful; see the notes after them.", "structure": {"cell": {"a": 6.839, "c": 6.364}, "sites": [["Zr", "4a", 0, 0, 0], ["Nb", "4a", 0, 0, 0.4985], ["O", "8b", 0, 0.2996, 0.5155], ["O", "8b", 0, 0.305, 0.0009]], "relaxed_in": "r²SCAN", "starting_structure": "a calculated one from the Alexandria database"}, "values": {"conductivity_W_per_m_K": null}, "ground_state": {"method": "r²SCAN", "program": "our DFT code", "energy_above_hull_meV_per_atom": 95, "magnetic_order": "ferromagnetic"}, "notes_on_the_results": {"notes": ["No conductivity was calculated, since the Boltzmann equation needs every phonon to be real.", "The imaginary modes weren't calculated again with more k-points, although too few can make one where the bands are steep.", "There are imaginary modes at 2 of the 4 wavevectors that were calculated. The lowest calculated mode is 356i cm⁻¹ at q = (1/2, 0, 1/2). It has 76% of its kinetic energy on O and 21% on Zr. O moves furthest. So in r²SCAN the crystal would distort at 0 K, but that functional can invent such a mode in a magnetic metal. In our test it gave a stable ferromagnet (hcp Co) a mode of about 250i cm⁻¹ in two codes, where PBEsol has a real one at 266 cm⁻¹.", "The remaining notes are on the crystal's structure and ground state.", "Another structure of this formula, one from the Materials Project in space group C2/c, lies 15 meV per atom below the crystal."]}, "run_times": {"this_property": ["Our DFT code, r²SCAN single point, 50 runs (spin-polarised): from 17 s (12 atoms, 8×8×8 k-mesh) to 2.5 min (24 atoms, 256 k-points) on 16 vCPUs (AMD EPYC), summing to 78 min.", "phonopy, phonon spectrum and thermal properties from given force constants (12 atoms): 2 s on 4 vCPUs (Intel Xeon).", "phonopy, phonon density of states from given force constants (12 atoms): 2 s on 4 vCPUs (Intel Xeon).", "Together these used 21 vCPU-hours."]}}